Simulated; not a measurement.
{"title": "The residual resistivity of TaN (WC type) with Cl on sites of N, 2.9 for each 100 of all its sites, which is 6% of its N sites: a null result", "composition, at.%": {"Ta": 50.0, "N": 47.1, "Cl": 2.9}, "the perfect crystal": "TaN (WC type), P-6m2 (187)", "series": ["The residual resistivity of TaN (WC type) with Cl on sites of N", "The residual resistivity of TaN (WC type) with defects, about 3 for each 100 of all the crystal's sites", "The residual resistivity of nitrides with Cl on sites of N, about 3 for each 100 of all the crystal's sites"], "method": "The Kubo–Greenwood formula, summed by our own script on the levels and velocities of plane-wave PAW DFT in VASP 6.6.1, in r²SCAN, PBEsol and LDA, all on structures that PBEsol relaxed at 520 eV on 2×2×2 k-points. Each method has one self-consistent run on each cell, on 8 other inequivalent k-points, at 400 eV, with a Gaussian smearing of 0.1 eV and the PBE PAW datasets N, Cl and Ta. The runs have no spin, and no moments were tried. A periodic cell conducts perfectly by itself, so each one's conductivity, as a mean over directions, was summed with an added scattering rate η of 0.1 to 0.5 eV (a Lorentzian's half width), and fitted to 1/(ρ + aη) + cη. The result is the cells' mean ρ, and the extrapolation is our own. The atoms are at rest, so it leaves out phonons, as well as grain boundaries, surfaces, spin–orbit coupling and localisation beyond the cell.", "structures found by": "Three supercells of different shapes each had 102 Ta and 102 N sites. In each, 6 random N atoms were replaced by Cl. Each cell was shaken and relaxed on the learned potential PET-MAD, and PBEsol then relaxed its atoms and its cell. The disorder is frozen in, and wasn't annealed. We didn't calculate whether the crystal would hold so much, or would hold it in this form, so a real film may instead have other defects, clusters or a second phase.", "our tests": "We compared about 680 of our results with about 3 defects for each 100 sites, in PBEsol, with the dilute limit by another method and program, which they needn't match exactly. In hosts with ample carriers, about 530 defects with no spin gave a median of 0.99 times that limit, with four fifths between 0.78 and 1.22 times, and all between 0.3 and 2.5. Another 70 weak scatterers, whose limit is under 5 µΩ·cm, gave 0.8 to 2.3 times, and 34 that were run with spin 0.2 to 1.9. In semimetals and other hosts with few carriers, 46 gave 0.1 to 3.3 times. That leaves out the cases that we call unresolved and ten whose guests lay in another place, and no larger amount was compared. The functionals share these errors, so their spread is no bound on them.", "lab check": "This method narrowly passed its lab check on crystals. r²SCAN (or PBEsol, for three with moments) was off by a factor of 1.32 on average, where our limit for passing is 1.35, against the measured residual resistivities of 21 crystals with 2 to 26% of vacancies or solutes. It gave 0.6 to 1.3 times the measured value, but 3.5 times for one nitride whose perfect crystal is unstable. It put in the right order all ten pairs that differ only in amount, and whose measured values differ by over 20%. None had interstitials or exchanged atoms, and none was of NiAl, TiN, Ru, Mo, Rh or Ir.", "results": {"r²SCAN": {"the residual resistivity, in µΩ·cm": null, "what the fit gave, which isn't to be taken as the resistivity, µΩ·cm": 124, "the same for the perfect crystal, which should give zero, µΩ·cm": 268.8, "states at the Fermi level, per eV and atom": 0.13}, "PBEsol": {"the residual resistivity, in µΩ·cm": null, "what the fit gave, which isn't to be taken as the resistivity, µΩ·cm": 124, "the same for the perfect crystal, which should give zero, µΩ·cm": 179.2, "states at the Fermi level, per eV and atom": 0.14, "the perfect crystal's states there": 0.033}, "LDA": {"the residual resistivity, in µΩ·cm": null, "what the fit gave, which isn't to be taken as the resistivity, µΩ·cm": 120, "the same for the perfect crystal, which should give zero, µΩ·cm": 178.3, "states at the Fermi level, per eV and atom": 0.14, "the perfect crystal's states there": 0.033}}, "the relaxed cells, in PBEsol": {"density, g/cm³": 15.0, "the perfect crystal's density, g/cm³": 15.2, "swelling over the perfect crystal with as many sites, % by volume (unsure by 0.5 points or more)": 2.4, "the largest principal strain of any cell against the perfect crystal, at equal volumes, % (unsure by up to 2 points)": 0.1, "rms move of the atoms from their sites, Å": 0.05, "shortest and typical distance from an atom of the first element to the nearest of the second, Å": {"Cl–Cl": [4.19, 4.76], "Cl–N": [2.86, 2.9], "Cl–Ta": [2.3, 2.33], "N–N": [2.84, 2.88], "N–Ta": [2.16, 2.18], "Ta–Ta": [2.79, 2.85]}}, "the first cell": {"vectors, Å": [[8.837, 0.0, -8.685], [5.89, 10.205, 5.79], [7.366, -7.657, 8.687]], "atoms, Å": [["N", 1.48, 0.85, 1.46], ["N", 7.39, -4.25, 7.2], ["N", 5.9, -1.71, 4.31], ["N", 4.42, 0.82, -1.46], ["N", 4.44, 0.84, 1.44], ["N", 4.43, 0.85, 4.34], ["N", 10.3, -4.26, 4.35], ["N", 10.32, -4.26, 7.22], ["N", 8.83, -1.69, 1.46], ["N", 8.86, -1.7, 4.32], ["N", 8.84, -1.7, 7.22], ["N", 7.36, 0.81, -4.33], ["N", 7.35, 0.84, -1.44], ["N", 7.37, 0.83, 1.47], ["N", 7.38, 0.86, 4.33], ["N", 7.36, 0.88, 7.24], ["N", 5.89, 3.39, 1.47], ["N", 5.91, 3.42, 4.36], ["N", 4.41, 5.96, 4.37], ["N", 13.24, -4.26, 4.36], ["N", 5.9, 3.39, -1.45], ["N", 11.75, -1.68, -1.47], ["N", 11.78, -1.66, 1.49], ["N", 11.78, -1.69, 4.37], ["N", 11.8, -1.69, 7.22], ["N", 11.78, -1.7, 10.12], ["N", 10.32, 0.82, -4.33], ["N", 10.34, 0.86, -1.44], ["N", 10.32, 0.84, 1.47], ["N", 10.31, 0.85, 4.35], ["N", 10.3, 0.85, 7.23], ["N", 10.29, 0.86, 10.11], ["N", 8.84, 3.4, 1.48], ["N", 8.84, 3.4, 4.35], ["N", 8.84, 3.4, 7.23], ["N", 7.35, 5.95, 1.45], ["N", 7.38, 5.95, 4.34], ["N", 7.37, 5.94, 7.25], ["N", 16.22, -4.3, 1.47], ["N", 8.84, 3.41, -4.31], ["N", 14.72, -1.68, 1.47], ["N", 14.73, -1.67, 4.35], ["N", 14.73, -1.68, 7.25], ["N", 13.28, 0.87, -1.44], ["N", 13.25, 0.87, 1.47], ["N", 13.25, 0.86, 4.35], ["N", 13.25, 0.85, 7.23], ["N", 13.25, 0.85, 10.11], ["N", 11.8, 3.41, -4.33], ["N", 11.79, 3.39, -1.43], ["N", 11.79, 3.41, 1.47], ["N", 11.77, 3.4, 4.35], ["N", 11.77, 3.4, 7.23], ["N", 11.78, 3.41, 10.1], ["N", 10.29, 5.97, -1.43], ["N", 10.32, 5.96, 1.47], ["N", 10.31, 5.95, 4.34], ["N", 10.31, 5.95, 7.23], ["N", 10.32, 5.94, 10.09], ["N", 8.85, 8.48, 4.34], ["N", 2.97, -1.7, 1.45], ["N", 17.69, -1.68, 1.46], ["N", 17.66, -1.68, 4.35], ["N", 16.21, 0.87, 1.46], ["N", 16.19, 0.86, 4.35], ["N", 16.19, 0.86, 7.24], ["N", 8.85, 8.5, 1.44], ["N", 14.74, 3.42, -1.45], ["N", 14.72, 3.39, 1.43], ["N", 14.7, 3.4, 4.34], ["N", 14.71, 3.38, 7.24], ["N", 14.73, 3.4, 10.11], ["N", 8.83, -6.82, 7.21], ["N", 13.24, 5.94, -1.43], ["N", 13.23, 5.95, 1.43], ["N", 13.24, 5.93, 4.34], ["N", 13.24, 5.95, 7.24], ["N", 7.37, -4.27, 4.31], ["N", 11.78, 8.5, 1.45], ["N", 5.9, -1.72, -1.45], ["N", 5.9, -1.71, 1.44], ["N", 19.14, 0.84, 4.35], ["N", 11.77, 8.51, -1.43], ["N", 17.68, 3.38, 1.43], ["N", 17.69, 3.37, 4.32], ["N", 17.66, 3.37, 7.25], ["N", 11.77, -6.84, 4.36], ["N", 16.2, 5.95, 1.42], ["N", 10.3, -4.28, 1.47], ["N", 14.73, 8.5, -1.43], ["N", 8.82, -1.69, -4.35], ["N", 8.84, -1.68, -1.44], ["N", 20.64, 3.4, 4.32], ["N", 14.73, -6.81, 1.46], ["N", 13.24, -4.27, -1.48], ["N", 11.78, -1.69, -4.38], ["Cl", 2.96, 3.41, 1.45], ["Cl", 13.27, -4.26, 1.5], ["Cl", 8.84, 3.4, -1.43], ["Cl", 14.76, -1.69, -1.47], ["Cl", 5.89, 8.49, 4.34], ["Cl", 16.17, 5.96, 4.31], ["Ta", 16.2, -7.6, 0.07], ["Ta", 5.9, -5.09, 5.76], ["Ta", 4.43, -2.55, 2.87], ["Ta", 8.83, 10.19, 2.89], ["Ta", 2.95, -0.01, -0.01], ["Ta", 2.96, 0.0, 2.89], ["Ta", 8.82, -5.11, 2.89], ["Ta", 8.85, -5.11, 5.77], ["Ta", 8.8, -5.15, 8.61], ["Ta", 7.37, -2.56, 0.0], ["Ta", 7.36, -2.55, 2.88], ["Ta", 7.45, -2.59, 5.71], ["Ta", 11.78, 10.2, 0.01], ["Ta", 5.88, -0.03, -2.89], ["Ta", 5.9, -0.03, 0.0], ["Ta", 5.9, -0.02, 2.88], ["Ta", 5.9, 0.09, 5.72], ["Ta", 4.49, 2.49, -0.06], ["Ta", 4.5, 2.51, 2.96], ["Ta", 19.14, -2.47, 2.97], ["Ta", 11.78, -5.22, 0.0], ["Ta", 11.7, -5.16, 2.97], ["Ta", 11.77, -5.12, 5.79], ["Ta", 10.29, -2.46, -2.97], ["Ta", 10.3, -2.46, 0.06], ["Ta", 10.31, -2.56, 2.91], ["Ta", 10.33, -2.55, 5.78], ["Ta", 10.33, -2.46, 8.62], ["Ta", 8.84, -0.03, -5.78], ["Ta", 8.83, 0.01, -2.88], ["Ta", 8.84, 0.01, 0.01], ["Ta", 8.84, 0.0, 2.9], ["Ta", 8.84, 0.0, 5.79], ["Ta", 8.83, 0.01, 8.68], ["Ta", 7.28, 2.5, -2.93], ["Ta", 7.31, 2.5, 0.08], ["Ta", 7.39, 2.55, 2.91], ["Ta", 7.38, 2.57, 5.8], ["Ta", 5.89, 5.1, 0.0], ["Ta", 5.89, 5.11, 2.91], ["Ta", 5.9, 5.11, 5.8], ["Ta", 14.79, -5.14, -0.07], ["Ta", 14.8, -5.17, 2.97], ["Ta", 13.18, -2.6, -2.98], ["Ta", 13.15, -2.5, -0.01], ["Ta", 13.26, -2.45, 2.98], ["Ta", 13.26, -2.55, 5.81], ["Ta", 11.81, 0.0, -2.89], ["Ta", 11.79, 0.02, 0.01], ["Ta", 11.78, 0.02, 2.92], ["Ta", 11.78, 0.0, 5.79], ["Ta", 11.79, 0.01, 8.67], ["Ta", 11.71, -0.03, 11.51], ["Ta", 10.25, 2.5, -5.72], ["Ta", 10.4, 2.51, -2.93], ["Ta", 10.39, 2.51, 0.08], ["Ta", 10.31, 2.55, 2.92], ["Ta", 10.31, 2.55, 5.79], ["Ta", 10.31, 2.55, 8.67], ["Ta", 16.2, -2.46, 5.75], ["Ta", 8.84, 5.19, 0.07], ["Ta", 8.84, 5.09, 2.91], ["Ta", 8.85, 5.09, 5.79], ["Ta", 8.84, 5.1, 8.66], ["Ta", 7.44, 7.61, 2.83], ["Ta", 7.45, 7.61, 5.85], ["Ta", 16.29, -2.6, 0.06], ["Ta", 16.2, -2.55, 2.9], ["Ta", 14.73, 0.1, 0.06], ["Ta", 14.73, 0.02, 2.91], ["Ta", 14.72, 0.02, 5.8], ["Ta", 14.72, 0.01, 8.68], ["Ta", 13.27, 2.57, -2.88], ["Ta", 13.27, 2.57, 0.01], ["Ta", 13.24, 2.55, 2.91], ["Ta", 13.24, 2.54, 5.79], ["Ta", 13.25, 2.55, 8.67], ["Ta", 13.26, 2.63, 11.5], ["Ta", 11.77, 5.09, -2.87], ["Ta", 11.77, 5.1, 0.01], ["Ta", 11.77, 5.1, 2.9], ["Ta", 11.77, 5.09, 5.79], ["Ta", 11.78, 5.1, 8.66], ["Ta", 10.31, 7.67, 0.01], ["Ta", 10.32, 7.65, 2.9], ["Ta", 10.33, 7.64, 5.78], ["Ta", 17.66, 0.02, 2.9], ["Ta", 17.66, 0.01, 5.8], ["Ta", 16.21, 2.56, -0.01], ["Ta", 16.2, 2.56, 2.89], ["Ta", 16.19, 2.54, 5.79], ["Ta", 16.19, 2.53, 8.68], ["Ta", 14.73, 5.1, -0.01], ["Ta", 14.64, 5.05, 2.82], ["Ta", 14.64, 5.05, 5.84], ["Ta", 13.17, 7.61, -2.83], ["Ta", 13.25, 7.65, 0.01], ["Ta", 13.25, 7.65, 2.9], ["Ta", 19.16, 2.53, 2.88], ["Ta", 19.16, 2.53, 5.79], ["Ta", 17.73, 5.04, 2.81], ["Ta", 16.2, 7.65, -0.01]]}, "notes_on_the_results": {"doubts": ["This method couldn't resolve the resistivity, so none is given. The perfect crystal should give zero, but on average over the functionals it gives over half as much as these cells, as the fit can take low transitions between a crystal's own bands for scattering."]}, "run_times": ["relaxations with the learned potential PET-MAD, and not DFT, 4 runs (204 atoms): 33 to 43 s each on 4 vCPUs (AMD EPYC).", "PBEsol relaxation, in VASP, 4 runs (204 atoms): 914 to 2,729 s each on 32 vCPUs (AMD EPYC).", "r²SCAN single point with optical matrix elements, in VASP, 6 runs (204 atoms): 1,069 to 1,493 s each on 32 vCPUs (AMD EPYC, Intel Xeon).", "PBEsol single point with optical matrix elements, in VASP, 6 runs (204 atoms): 705 to 1,326 s each on 32 vCPUs (AMD EPYC, Intel Xeon).", "LDA single point with optical matrix elements, in VASP, 6 runs (204 atoms): 591 to 1,278 s each on 32 vCPUs (AMD EPYC, Intel Xeon)."]}